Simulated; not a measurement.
{"formula": "Cu2HgSiSe4", "space_group": "Pmn2_1", "property": "vacancy", "of": {"defect": "Se vacancy", "site": ["Se", "2a", 0, 0.6492, 0.4066], "ends_as": "Hg on Se's site beside a vacancy of Hg", "charge": 0}, "method": {"name": "r²SCAN supercell, relaxed in a fixed cell", "program": "dft", "known_error": "In 25 pure metals the vacancy's energy was 0.3 eV from the measured one on average and up to 1.1 eV off, and five vacancies other than O's in compounds with a gap were 0.2 to 1.1 eV too low; no alloy or metallic compound was checked, and of magnetic compounds only two oxides, whose O vacancies were 0.3 and 0.9 eV too high."}, "notes": ["It is in a supercell of 64 atoms that repeats every 12.4 Å.", "In the compound the chemical potential of Se is at most its element's, and wherever it is lower, the vacancy costs less by as much.", "Only the neutral defect was calculated, though in a crystal with a gap a charged one may cost less.", "An element's sites are numbered in the order in which the structure lists them.", "The values leave out spin–orbit coupling.", "The remaining notes are on the crystal's structure and ground state.", "r²SCAN puts Cu's and Ag's filled d levels too high, so such a compound's gap is typically 0.6 to 1.1 eV too narrow, and can close."], "structure": {"cell": {"a": 8.035, "b": 6.81, "c": 6.589}, "sites": [["Cu", "4b", 0.2517, 0.1738, 0], ["Hg", "2a", 0, 0.6493, 0.002], ["Si", "2a", 0, 0.3214, 0.4939], ["Se", "2a", 0, 0.2886, 0.8426], ["Se", "2a", 0, 0.6492, 0.4066], ["Se", "4b", 0.2268, 0.1574, 0.3642]], "relaxed_in": "r²SCAN", "starting_structure": "a calculated one from the Materials Project"}, "values": {"formation_energy_with_its_atom_put_in_its_element_eV": 1.83, "the_same_with_no_atom_moved_eV": 3.42, "element_as": "trigonal Se (space group P3_121)", "change_of_net_moment_muB": 0.0}, "ground_state": {"method": "r²SCAN", "program": "dft", "energy_above_hull_meV_per_atom": 0, "magnetic_order": "none"}, "notes_on_the_results": {"notes": ["Of the sites that DFT relaxed, the cheapest is Se2.", "Relaxing moves the nearest atoms: 1 Si by 0.10 Å outwards; 2 Cu by 0.42 Å outwards; 1 Hg by 2.44 Å inwards. One Hg atom moves into the empty site and leaves its own, so the defect is an antisite beside a vacancy of Hg. The distances that shorten by 0.4 Å or more, to under 3.6 Å, are 2 Cu–Hg from 4.02 to 2.71 Å and 1 Hg–Si from 3.94 to 2.61 Å.", "The crystal's gap in r²SCAN is 0.30 eV, and the vacancy leaves no level deep in it, and no free electrons or holes. Its filled levels lie in the valence band or near it, so any electrons that it frees lie that low, which doesn't rule out a deep donor.", "A learned potential (PET-OMat) gave DFT its first guesses. It also pushed the atoms around this vacancy to look for other minima, and found three low ones. None of those led DFT to a clearly lower form. From the undistorted crystal, DFT reached the same energy. Also relaxed: Se1 from its first guess, 0.09 eV higher (its largest move is Hg's 2.08 Å and its shortest new contact is Hg–Si at 2.68 Å); Se3 from its first guess, 0.09 eV higher (its largest move is Hg's 2.66 Å and its shortest new contact is Hg–Si at 2.63 Å); Se1 from a pushed guess, 0.44 eV higher (its largest move is Cu's 1.80 Å and its shortest new contact is Cu–Si at 2.32 Å); Se2 from a pushed guess, 0.52 eV higher; Se3 from a pushed guess, 0.61 eV higher; Se1 from another pushed guess, 0.71 eV higher; Se2 from another pushed guess, 0.73 eV higher; Se2 from another pushed guess, 0.95 eV higher; Se1 from another pushed guess, 0.96 eV higher."]}, "run_times": {"this_property": ["The learned potential PET-OMat, relaxations of a supercell with a vacancy (63 atoms, 3 defect positions): 2.8 min on 16 vCPUs (AMD EPYC).", "r²SCAN relaxation in a fixed cell, 16 runs (2×2×2 k-mesh): from 62 s (63 atoms, 6 steps) to 4.0 min (63 atoms, 16 steps) on 16 vCPUs (AMD EPYC), summing to 29 min.", "r²SCAN single point, 36 runs (63 atoms): from 34 s (2×2×2 k-mesh) to 2.2 min (3×3×3 k-mesh) on 16 vCPUs (AMD EPYC), summing to 49 min.", "r²SCAN single point, 2 runs (16 atoms): 23 s (32 k-points) and 56 s (108 k-points) on 4 vCPUs (AMD EPYC).", "Together these used 22 vCPU-hours.", "Its runs, timed or not, include those on the perfect crystal, but not any shared ones behind its element's energy."]}}